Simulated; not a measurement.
{"material": "amorphous LuScO₃ on GaN", "family": "amorphous insulators on GaN and silicon carbide", "design": {"channel": "GaN", "host": "Lu", "guest": "Sc", "share": 0.5, "nitrogen": 0}, "what": "one cell of amorphous LuScO₃", "formula": "Lu21Sc21O63", "method": "Quenched from the melt with the learned potential PET-MAD, which also gave the vibrations, and relaxed with its cell in r²SCAN (our DFT code). The gap with vibrations is from one snapshot, so its difference from the gap at rest is noisy. A gap is at Γ. It passes over one filled level for every 20 anions, and up to as many empty ones that are spread over fewer than ten atoms. The optical permittivity is from r²SCAN in VASP.", "check_against_measurements": {"summary": "Barriers for holes were compared with 18 photoemission values from three groups, mostly of simple oxides on GaN. A change of insulator within one group's values was 0.63 eV off, against 1.03 eV for predicting no change, but among the metal oxides alone it was hardly better than predicting no change. Barriers for electrons failed the same check (1.6 eV off, no better than no change), and oxynitrides, the interface's own dipole and the other properties are unchecked.", "properties": {"barrier for holes": {"bar": "missed, with an error in a change of 0.63 eV, where 0.5 was allowed and predicting no change gives 1.03", "least_change_taken_as_resolved": "0.65 eV"}}, "failed": {"barrier for electrons": "an error in a change of 1.63 eV, against a bar of 0.50 and 1.60 for predicting no change"}}, "caveats": ["The hybrid's gaps of these glasses can miss those of real films by about 2 eV either way. Silica's is 9.9 eV against a measured 8.9 (Afanas'ev and Stesmans, 2000), and MgO's barriers on GaN are 2.3 eV for holes and 0.1 for electrons, against a measured 1.2 and 2.8 (Supardan and colleagues, 2019)."], "caution": "Some of these results are doubtful; see the notes after them.", "quench_ps": 14.1, "partly_crystallised": false, "density_g_cm3": 6.571, "optical_permittivity_zz": 3.838, "gap_ev": {"r2scan": 4.076, "hse06": 5.236, "dielectric_dependent_pbe0": 6.073, "dielectric_dependent_pbe0_with_vibrations": 5.904}, "cations": {"Lu": {"anions_around": 6.333, "median_bond_angstrom": 2.238}, "Sc": {"anions_around": 5.429, "median_bond_angstrom": 2.092}}, "largest_force_left_ev_angstrom": 0.047, "structure_from_learned_potential": {"lattice_angstrom": [[11.249, 0.0, 0.0], [0.0, 11.249, 0.0], [0.0, 0.0, 11.249]], "sites_fractional": [["Lu", 0.442, 0.1929, 0.87], ["O", 0.946, 0.0084, 0.0575], ["Lu", 0.0496, 0.895, 0.1962], ["Sc", 0.5424, 0.4687, 0.8737], ["Lu", 0.8668, 0.6287, 0.2868], ["Sc", 0.413, 0.3163, 0.14], ["O", 0.0151, 0.0527, 0.3081], ["Sc", 0.0696, 0.9723, 0.4761], ["Sc", 0.1617, 0.2273, 0.02], ["O", 0.6281, 0.0092, 0.4711], ["Sc", 0.0781, 0.4257, 0.5127], ["O", 0.427, 0.9145, 0.6485], ["O", 0.4411, 0.0163, 0.934], ["O", 0.3053, 0.1495, 0.1023], ["O", 0.8976, 0.5511, 0.8981], ["O", 0.2855, 0.3014, 0.8927], ["O", 0.1387, 0.596, 0.5596], ["Lu", 0.2732, 0.9505, 0.9967], ["O", 0.0041, 0.512, 0.3454], ["O", 0.1912, 0.3639, 0.3623], ["Sc", 0.2588, 0.9714, 0.6861], ["Lu", 0.1847, 0.24, 0.7337], ["O", 0.5334, 0.3036, 0.0005], ["Lu", 0.4558, 0.7638, 0.5535], ["Lu", 0.9011, 0.4305, 0.7482], ["O", 0.2363, 0.9305, 0.1942], ["Sc", 0.8706, 0.8721, 0.7106], ["O", 0.2446, 0.1217, 0.3931], ["O", 0.924, 0.7437, 0.1463], ["O", 0.3442, 0.6667, 0.6707], ["O", 0.413, 0.4414, 0.4319], ["O", 0.1064, 0.0823, 0.6312], ["Sc", 0.6173, 0.1732, 0.3882], ["O", 0.3918, 0.5329, 0.9676], ["Lu", 0.94, 0.4108, 0.0384], ["O", 0.1738, 0.8527, 0.5707], ["Sc", 0.1006, 0.2111, 0.3194], ["Sc", 0.1744, 0.7174, 0.4293], ["Lu", 0.5329, 0.6257, 0.0811], ["O", 0.825, 0.4616, 0.1855], ["O", 0.2497, 0.3835, 0.1174], ["O", 0.6089, 0.1552, 0.7687], ["Lu", 0.7331, 0.664, 0.8684], ["Lu", 0.7992, 0.8744, 0.0753], ["O", 0.1074, 0.8495, 0.0103], ["Lu", 0.6499, 0.3153, 0.6553], ["O", 0.7485, 0.2449, 0.5042], ["O", 0.3994, 0.7864, 0.0367], ["Lu", 0.5216, 0.0664, 0.6263], ["O", 0.5482, 0.6003, 0.5379], ["O", 0.2239, 0.6504, 0.2665], ["O", 0.3485, 0.1294, 0.7089], ["O", 0.8935, 0.483, 0.5637], ["Sc", 0.7583, 0.1429, 0.8821], ["Sc", 0.544, 0.9301, 0.0443], ["O", 0.7284, 0.2473, 0.2608], ["O", 0.1517, 0.083, 0.9051], ["O", 0.179, 0.6171, 0.8546], ["Sc", 0.6804, 0.37, 0.1133], ["Sc", 0.5431, 0.5337, 0.3576], ["Sc", 0.341, 0.2792, 0.4439], ["O", 0.3406, 0.791, 0.4186], ["O", 0.477, 0.952, 0.2065], ["O", 0.8796, 0.0375, 0.7914], ["Sc", 0.7757, 0.9162, 0.4147], ["Lu", 0.741, 0.6068, 0.5621], ["O", 0.5089, 0.2251, 0.5248], ["O", 0.7855, 0.7422, 0.4227], ["O", 0.0259, 0.2577, 0.1544], ["O", 0.7507, 0.7486, 0.6914], ["O", 0.5169, 0.6772, 0.2598], ["Lu", 0.8372, 0.3697, 0.3775], ["O", 0.2545, 0.3527, 0.5944], ["Lu", 0.8621, 0.1347, 0.1705], ["Lu", 0.9191, 0.17, 0.6122], ["O", 0.4823, 0.3781, 0.735], ["Lu", 0.0196, 0.6893, 0.9602], ["O", 0.7896, 0.9687, 0.2493], ["Lu", 0.3882, 0.4895, 0.6115], ["O", 0.0246, 0.8103, 0.7643], ["O", 0.7174, 0.5132, 0.3895], ["O", 0.0309, 0.3221, 0.6624], ["Sc", 0.2182, 0.4675, 0.9546], ["O", 0.068, 0.3461, 0.9102], ["O", 0.0447, 0.8213, 0.3728], ["Sc", 0.016, 0.9627, 0.8996], ["O", 0.6476, 0.7718, 0.0331], ["O", 0.2574, 0.8579, 0.819], ["O", 0.861, 0.8119, 0.9074], ["O", 0.7091, 0.4877, 0.7323], ["Sc", 0.1543, 0.4942, 0.2358], ["O", 0.8974, 0.9722, 0.5439], ["O", 0.806, 0.2611, 0.0175], ["Lu", 0.3633, 0.7856, 0.2342], ["O", 0.4534, 0.2156, 0.2903], ["O", 0.0818, 0.5384, 0.0718], ["Lu", 0.3661, 0.7027, 0.8644], ["O", 0.8126, 0.2647, 0.7478], ["O", 0.695, 0.0281, 0.0098], ["O", 0.9851, 0.2626, 0.4413], ["Sc", 0.3491, 0.0658, 0.2532], ["O", 0.5438, 0.6464, 0.8403], ["O", 0.6674, 0.5135, 0.9972], ["Sc", 0.1599, 0.7154, 0.6964], ["O", 0.5326, 0.4461, 0.1927]]}, "structure_after_r2scan": {"lattice_angstrom": [[11.472, 0.157, -0.104], [0.157, 11.204, 0.316], [-0.104, 0.316, 11.073]], "sites_fractional": [["Lu", 0.4402, 0.1991, 0.8731], ["O", 0.9439, 0.009, 0.0519], ["Lu", 0.0576, 0.89, 0.1937], ["Sc", 0.5445, 0.4745, 0.8669], ["Lu", 0.8697, 0.6313, 0.2903], ["Sc", 0.4196, 0.328, 0.1326], ["O", 0.0201, 0.0485, 0.3092], ["Sc", 0.0506, 0.9579, 0.4788], ["Sc", 0.1657, 0.2301, 0.0232], ["O", 0.6264, 0.0158, 0.4734], ["Sc", 0.0754, 0.4258, 0.5141], ["O", 0.4254, 0.9186, 0.6296], ["O", 0.4419, 0.0127, 0.9263], ["O", 0.3246, 0.1567, 0.0842], ["O", 0.8965, 0.5537, 0.8994], ["O", 0.2808, 0.308, 0.8865], ["O", 0.1588, 0.5848, 0.5655], ["Lu", 0.2761, 0.9523, 0.9889], ["O", 0.0131, 0.5223, 0.3498], ["O", 0.1828, 0.3625, 0.3651], ["Sc", 0.2619, 0.9722, 0.6666], ["Lu", 0.1813, 0.2315, 0.7359], ["O", 0.5396, 0.3069, 0.9968], ["Lu", 0.4641, 0.7537, 0.5682], ["Lu", 0.902, 0.4263, 0.7556], ["O", 0.2398, 0.939, 0.1886], ["Sc", 0.8629, 0.8697, 0.7169], ["O", 0.256, 0.1269, 0.3851], ["O", 0.9317, 0.7435, 0.1444], ["O", 0.3449, 0.6651, 0.6805], ["O", 0.3973, 0.4487, 0.4229], ["O", 0.1013, 0.074, 0.6282], ["Sc", 0.6143, 0.1792, 0.3894], ["O", 0.3946, 0.5265, 0.9722], ["Lu", 0.9419, 0.412, 0.0451], ["O", 0.1766, 0.8476, 0.5626], ["Sc", 0.1021, 0.2094, 0.3278], ["Sc", 0.1795, 0.7113, 0.429], ["Lu", 0.5366, 0.6234, 0.0811], ["O", 0.8279, 0.4603, 0.1898], ["O", 0.2514, 0.3837, 0.1227], ["O", 0.6073, 0.1612, 0.7729], ["Lu", 0.7304, 0.6644, 0.8709], ["Lu", 0.8005, 0.8752, 0.0734], ["O", 0.1101, 0.8507, 0.005], ["Lu", 0.6442, 0.3225, 0.6544], ["O", 0.7434, 0.2478, 0.5076], ["O", 0.4029, 0.7863, 0.0388], ["Lu", 0.5204, 0.0691, 0.6333], ["O", 0.5465, 0.583, 0.5436], ["O", 0.2191, 0.6629, 0.2584], ["O", 0.347, 0.1278, 0.7083], ["O", 0.9016, 0.5001, 0.5752], ["Sc", 0.7588, 0.1442, 0.8842], ["Sc", 0.5444, 0.9259, 0.0448], ["O", 0.7341, 0.2411, 0.2614], ["O", 0.1482, 0.0915, 0.9073], ["O", 0.18, 0.6248, 0.8619], ["Sc", 0.6839, 0.3651, 0.1102], ["Sc", 0.5416, 0.5279, 0.3634], ["Sc", 0.3391, 0.2805, 0.4411], ["O", 0.3483, 0.7656, 0.427], ["O", 0.4783, 0.9488, 0.2085], ["O", 0.8773, 0.0387, 0.7873], ["Sc", 0.7656, 0.9147, 0.4158], ["Lu", 0.7394, 0.6061, 0.5643], ["O", 0.5078, 0.2321, 0.5251], ["O", 0.7805, 0.7409, 0.4188], ["O", 0.034, 0.2531, 0.1556], ["O", 0.7396, 0.7545, 0.686], ["O", 0.5177, 0.6731, 0.2593], ["Lu", 0.8304, 0.3637, 0.3733], ["O", 0.2479, 0.345, 0.5915], ["Lu", 0.8738, 0.1304, 0.177], ["Lu", 0.9133, 0.1681, 0.6149], ["O", 0.4767, 0.3829, 0.7349], ["Lu", 0.017, 0.6928, 0.9584], ["O", 0.7955, 0.966, 0.2485], ["Lu", 0.3655, 0.4893, 0.6052], ["O", 0.0211, 0.8064, 0.7599], ["O", 0.7174, 0.5103, 0.3969], ["O", 0.0255, 0.3143, 0.6655], ["Sc", 0.2173, 0.4682, 0.9551], ["O", 0.067, 0.353, 0.9132], ["O", 0.0403, 0.8124, 0.3748], ["Sc", 0.0204, 0.9713, 0.8936], ["O", 0.6536, 0.7686, 0.0399], ["O", 0.2554, 0.8631, 0.8115], ["O", 0.855, 0.8109, 0.9031], ["O", 0.7057, 0.489, 0.7392], ["Sc", 0.1578, 0.5012, 0.2375], ["O", 0.8864, 0.9684, 0.5438], ["O", 0.8107, 0.2612, 0.0187], ["Lu", 0.3667, 0.786, 0.239], ["O", 0.4565, 0.2184, 0.286], ["O", 0.08, 0.5364, 0.0731], ["Lu", 0.3625, 0.7027, 0.8703], ["O", 0.8091, 0.2661, 0.7464], ["O", 0.6887, 0.0242, 0.0036], ["O", 0.9804, 0.262, 0.4415], ["Sc", 0.3567, 0.0708, 0.2454], ["O", 0.541, 0.6577, 0.8459], ["O", 0.6688, 0.5125, 0.9955], ["Sc", 0.1599, 0.7164, 0.6971], ["O", 0.5422, 0.4425, 0.1963]]}, "notes_on_the_results": {"known_limit": "Against 12 measured cases on GaN and SiC, ten of this method's conduction edges were within about 0.8 eV, as often high as low. MgO's was about 3 eV too low, and that of an oxide of Al and Ti 1.5 eV too high. So a change in the barrier for electrons between insulators was no better than predicting none. "}, "run_times": ["r²SCAN and HSE06 on the channel's crystal in our DFT code (4 atoms): 11 s on 16 vCPUs (Intel Xeon).", "melt, quench and vibrations of the glass with PET-MAD, 6 runs (105 atoms): 1,645 to 2,265 s each on 4 vCPUs (AMD EPYC).", "r²SCAN relaxation of the glass in our DFT code, 6 runs (105 atoms): 235 to 772 s each on 16 vCPUs (AMD EPYC, Intel Xeon).", "levels of the glass in our DFT code, once with HSE06 and twice with dielectric-dependent PBE0, 6 runs (105 atoms): 438 to 767 s each on 16 vCPUs (AMD EPYC, Intel Xeon).", "melt and quench of the insulator on the channel with PET-MAD, 10 runs (287 atoms): 771 to 1,441 s each on 16 vCPUs (AMD EPYC, Intel Xeon).", "r²SCAN relaxation of the stack in our DFT code, 10 runs (377 atoms): 451 to 711 s each on 16 vCPUs (AMD EPYC, Intel Xeon)."]}